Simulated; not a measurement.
{"formula": "AgBiZnO4", "space_group": "Imma", "property": "lattice thermal conductivity", "of": {"temperature_K": 600}, "method": {"name": "the phonons' Boltzmann equation with three-phonon, four-phonon and isotope scattering but none by electrons, and wave-like tunnelling between branches, on forces from r²SCAN", "program": "The DFT code, phono3py 4.13 and FourPhonon 1.3, with our own scripts for the force constants", "known_error": "In our tests near 300 K, some in PBEsol, crystals that were too anharmonic for this method or had imaginary modes came out at 0.3 to 4 times the measured value."}, "notes": ["The crystal is taken as perfectly ordered, and any mixing of its elements on one kind of site, as in a solid solution, would usually lower the conductivity, and greatly if their masses differ widely.", "In r²SCAN the crystal has no gap, or one of under 0.1 eV. Heat that electrons carry, which is most of a good metal's, is left out, and so is their scattering of phonons. In our test, InAs, InSb and black phosphorus, whose calculated gaps are under 0.1 eV, came within 13% of their measured conductivities. Cu, TiC and θ-TaN came within 15% of the lattice's part in published calculations that have that scattering, but W was 4 times as high. Al was about 2 to 3.5 times as high as published even without it. TiN, HfN, TaC and NbC, which were checked for their high values, were 4 to 9 times as high as published lattice parts.", "The supercells' electrons are smeared by 0.2 eV, which weakens any anomaly that comes from the Fermi surface.", "Wavevectors q are in the reciprocal axes of the conventional cell.", "The vibrations are calculated without spin–orbit coupling, which can shift them with such heavy atoms.", "The remaining notes are on the crystal's structure and ground state.", "r²SCAN puts Cu's and Ag's filled d levels too high, so such a compound's gap is typically 0.8 to 1.5 eV too narrow, and can close."], "caution": "Some of these results are doubtful; see the notes after them.", "structure": {"cell": {"a": 6.229, "b": 6.68, "c": 9.258}, "sites": [["Ag", "4e", 0, 0.25, 0.657], ["Bi", "4a", 0, 0, 0], ["Zn", "4c", 0.25, 0.25, 0.25], ["O", "8h", 0, 0.0414, 0.2242], ["O", "8i", 0.2252, 0.25, 0.0069]], "relaxed_in": "r²SCAN", "starting_structure": "a calculated one from the Alexandria database"}, "values": {"conductivity_W_per_m_K": null}, "ground_state": {"method": "r²SCAN", "program": "dft", "energy_above_hull_meV_per_atom": 80, "magnetic_order": "none"}, "notes_on_the_results": {"notes": ["The conductivity isn't settled, since at 600 K the calculated widths of its phonons are on average 18.6% of their frequencies, counting none as over 100%, and we trust this perturbation theory only up to 8%. The fitted force constants give no imaginary phonon.", "The solution itself came to 0.91 W/(m K), as a mean over directions. That and the figures below may be far off, and count as no values. In our tests, crystals that were too anharmonic mostly came out at 0.4 to 0.9 times their measured conductivities, but CuI at 4 times. The force constants were fitted to the forces in 100 randomly displaced supercells, without the long-range forces of Born charges, which need a gap.", "By direction, the solution came to 0.77 W/(m K) along a, 1.28 along b and 0.69 along c.", "The heat capacity is 2.88 MJ/(m³ K). In displacements as large as classical thermal motion's, the cubic forces are 28% of the harmonic ones. The strongest bonds set that figure, which says little of a loosely held atom. Over all the modes, most of which carry little heat, the phonons' widths are on average 18.6% of their frequencies. Four-phonon collisions make 28% of the scattering of those that carry the heat.", "Half of the heat is carried by phonons below 43 cm⁻¹, and nine tenths below 240, in a spectrum that reaches 526. Half is carried by free paths of over 2.9 nm, in modes that hold 1.2% of the heat capacity. Half is carried by phonons that are faster than 1.9 km/s, and half by those that live longer than 1.7 ps. These medians follow whichever modes still carry the heat, so more scattering can raise them.", "By frequency, in steps of 50 cm⁻¹ from zero, the shares of the heat are 61, 14, 7, 6, 2, 1, 2 and 2%, with 4% above 400. By branch, counted from the lowest at each wavevector, the first 6 carry 15, 28, 24, 2, 1 and 2%, and the other 36 together 28%.", "These are the 8 modes with the largest shares of the heat on this mesh of 630 wavevectors, each with its number of equivalent wavevectors, its frequency, speed and lifetime, and their joint share: branch 3 at q = (0, 1/7, 0), ×2, 39 cm⁻¹, 5.3 km/s, 9.1 ps, 6.8%; branch 3 at q = (1/9, 1/7, 0), ×4, 43 cm⁻¹, 4.9 km/s, 5.9 ps, 5.9%; branch 3 at q = (1/9, 0, 0), ×2, 23 cm⁻¹, 3.5 km/s, 8.8 ps, 2.3%; branch 2 at q = (0, 1/7, 0), ×2, 17 cm⁻¹, 2.4 km/s, 14 ps, 2.2%; branch 2 at q = (0, 0, 1/5), ×2, 17 cm⁻¹, 2.2 km/s, 16 ps, 2.1%; branch 2 at q = (1/9, 1/7, 0), ×4, 20 cm⁻¹, 2.1 km/s, 10 ps, 1.9%; branch 2 at q = (1/9, 0, 1/5), ×4, 18 cm⁻¹, 1.9 km/s, 12 ps, 1.9%; branch 2 at q = (1/9, 0, 0), ×2, 9 cm⁻¹, 1.5 km/s, 41 ps, 1.8%. The modes nearest Γ also stand for the longer waves that the mesh misses, so their shares, and those of the lowest frequencies, depend on the mesh. The four-phonon rates are sampled at random, so the lifetime and share of a mode that is scattered mostly that way can be far off.", "It would be 24% higher without four-phonon scattering, the same with one isotope of each element, and the same by relaxation times, which treat every collision as resisting the flow. Tunnelling between modes gives 45% of it, or 0.41 W/(m K), which is left out of the shares of the heat above. Our own correction for the longest sound waves, which phono3py's mesh samples poorly, gives 7% of the conductivity. In grains of 100 nm, whose walls scatter every phonon, it is 0.86 W/(m K), or 95% as much. That includes 0.41 W/(m K) of tunnelling, which was calculated again with the walls' scattering added to the modes' widths. Of the heat in those grains, tunnelling aside, half is carried below 46 cm⁻¹ and nine tenths below 275, and the lowest three branches carry 63%. With tunnelling, the conductivity within such a grain is 0.73 W/(m K) along a, 1.18 along b and 0.67 along c. Tunnelling isn't calculated again for the mean values without four-phonon scattering and with one isotope of each element, but is held at 0.41 W/(m K).", "By the fitted force constants, the lowest optical mode at Γ is 56 cm⁻¹, with 86% of its kinetic energy on Zn; and the lowest mode of the waves that double the cell, at q = (1/2, 0, 1/2), is 20 cm⁻¹, with 48% of its kinetic energy on Bi, 33% on Ag and 11% on O. Under 40 cm⁻¹ the fit can be off by tens of cm⁻¹, and can hide a weak instability. A mode can be low because its atoms are heavy, so these shares needn't show which atom is held most loosely.", "At 600 K its phonons are strongly damped. Heat then also shifts their frequencies, which is left out, and can change the value by a third or more.", "A separate calculation of its harmonic spectrum, by frozen waves, found no imaginary mode at its own wavevectors.", "The remaining notes are on the crystal's structure and ground state.", "Spin–orbit coupling takes the ground state's density of states at the Fermi level from 0.08 to 0.00 per eV per atom."]}, "run_times": {"this_property": ["Drawing of randomly displaced supercells: 2 s on 4 vCPUs (AMD EPYC).", "r²SCAN single point, 104 runs: from 21 s (42 atoms, 36 k-points) to 92 s (70 atoms, 3×3×3 k-mesh) on 16 vCPUs (Intel Xeon), summing to 81 min.", "phono3py and FourPhonon, phonon Boltzmann transport with three-phonon scattering and randomly sampled four-phonon processes, after a fit of force constants to given forces (14 atoms, 630 three-phonon q-points): 4.5 min on 16 vCPUs (Intel Xeon).", "Together these used 23 vCPU-hours."]}}